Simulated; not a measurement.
{"formula": "Hg2PdBr8", "space_group": "C2/m", "property": "Bader charges", "method": {"name": "r²SCAN+rVV10, with Bader's analysis of the density", "program": "our DFT code", "known_error": "In our tests on over 100 crystals, our DFT code's and VASP's mean charges of an element differed by 0.01 e in the median, and by about 0.3 e at most, in perchlorates, where our DFT code's match a calculation with all the electrons."}, "notes": ["Sites are numbered by element in the order of the structure's list, and are given only where an element's atoms differ by 0.05 e or more.", "A Bader charge is not an oxidation state: in a salt it's usually smaller, and in an alloy it also counts how the atoms share the space.", "Our own script averages the atoms' charges, and gives any maximum of the density on a bond between two like atoms of a non-metal or metalloid to those atoms.", "The values leave out spin–orbit coupling.", "The remaining notes are on the crystal's structure and ground state.", "With spin–orbit coupling a gap in r²SCAN+rVV10 is usually too narrow, so it needn't be nearer the real one than the gap without."], "caution": "The crystal's structure or ground state is in some doubt; see the notes after the results.", "values": {"mean_charges_e": {"Hg": 0.72, "Pd": 0.68, "Br": -0.26}, "charges_of_unlike_sites_e": {"Br1": -0.19, "Br2": -0.37, "Br3": -0.25}, "mean_basin_volumes_Å3": {"Hg": 23.5, "Pd": 14.4, "Br": 33.3}}, "structure": {"cell": {"a": 13.68, "b": 7.185, "c": 6.751, "beta": 95.61}, "sites": [["Hg", "4i", 0.1622, 0, 0.5023], ["Pd", "2a", 0, 0, 0], ["Br", "4i", 0.1684, 0, 0.8881], ["Br", "4i", 0.3337, 0, 0.3787], ["Br", "8j", 0.0565, 0.2444, 0.2473]], "relaxed_in": "r²SCAN+rVV10", "starting_structure": "a calculated one from the Alexandria database"}, "ground_state": {"method": "r²SCAN+rVV10", "program": "our DFT code", "energy_above_hull_meV_per_atom": 44, "magnetic_order": "none"}, "notes_on_the_results": {"notes": ["The remaining notes are on the crystal's structure and ground state.", "The crystal's relaxation moved far from the starting structure.", "In our tests on compounds of Rh, Ir, Pd, Pt or Au with oxygen or a halogen, so narrow a gap in r²SCAN+rVV10 was typically 45 to 65% narrower than HSE06's, which may itself be too wide."]}, "run_times": {"this_property": ["Our DFT code, r²SCAN+rVV10 single point with Bader charges (11 atoms, 135 k-points): 26 s on 16 vCPUs (Intel Xeon)."]}}